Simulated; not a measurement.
{"formula": "NiTiF6", "space_group": "R-3", "property": "refractive index and optical absorption", "method": {"name": "r²SCAN+U by independent particles, moved to HSE06's gap, without excitons, local fields, phonons or spin–orbit coupling", "program": "dft", "known_error": "We have no test on magnets, and in our tests on 54 other crystals with direct gaps over 1.2 eV, it missed the refractive index measured below the gap by 3% on average."}, "notes": ["In a magnet one shift for all transitions is crude, and those within an ion's own shell, which colour many such crystals, are missing.", "The onsets share the error of HSE06's gap. In our tests on 44 magnetic insulators of 3d metals, HSE06 missed the measured gap, mostly an edge of absorption, by 0.7 eV on average, and was usually too wide.", "The remaining notes are on the crystal's structure and ground state.", "In our tests on five chlorides and bromides, the gap in r²SCAN with a U was up to 1.5 eV too narrow. We have tested no fluoride, whose gap may be several eV too narrow.", "r²SCAN+U can choose the wrong magnetic order, or give one to a crystal that really has none."], "caution": "Some of these results are doubtful; see the notes after them.", "values": {"refractive_index_at_long_wavelengths": 1.61, "electronic_permittivity": 2.61, "refractive_index_at_589_nm": 1.64, "refractive_index_at_589_nm_by_polarisation": {"across c": 1.64, "along c": 1.65}, "birefringence_at_long_wavelengths": 0.009, "birefringence_at_589_nm": 0.01, "abbe_number": 35, "onset_of_direct_absorption_at_1_per_μm_eV": 5.13, "onset_above_band_gap_eV": 0.03, "onset_of_direct_absorption_at_10_per_μm_eV": 5.23, "direct_absorption_at_589_nm_per_μm": 0, "efficiency_of_an_ideal_solar_cell_0.5_μm_thick_by_direct_absorption_percent": 0.0}, "structure": {"cell": {"a": 5.098, "c": 13.456}, "sites": [["Ni", "3a", 0, 0, 0], ["Ti", "3b", 0, 0, 0.5], ["F", "18f", 0.0115, 0.3948, 0.2472]], "relaxed_in": "r²SCAN+U (U = 2.4 eV on Ni and 1.4 eV on Ti)", "starting_structure": "a calculated one, made by putting other elements into a structure from the Materials Project or the Crystallography Open Database and relaxing it with the learned potential PET-OMat"}, "ground_state": {"method": "r²SCAN+U", "program": "dft", "energy_above_hull_meV_per_atom": 0, "magnetic_order": "antiferromagnetic"}, "notes_on_the_results": {"notes": ["Every transition is moved up by 0.99 eV, which makes the least direct gap 5.11 eV, as in HSE06. That is also its band gap, to within 0.02 eV.", "The transition across r²SCAN+U's least direct gap is weak: its Kane energy 2|p|²/m is 0.02 eV, as a mean over polarisations (0.01 across c and 0.03 along c). The first transition at that point whose mean Kane energy is 1 eV or more lies 1.88 eV higher.", "The polarisations' onsets lie close together: their spread, from where one reaches 1 per μm to where all do, is 0.06 eV.", "Up to 12 eV, the mean ε₂, smoothed, has 7 peaks, of which the lowest in energy and the most prominent are 1.3 at 5.4 eV, 1.7 at 5.7 eV, 5.0 at 7.0 eV and 2.3 at 9.9 eV.", "The order of its spins splits polarisations that the given structure makes alike, so the spread of the onsets is unsure, and the birefringence may owe something to that order."]}, "run_times": {"this_property": ["HSE06 single point with band energies (16 atoms, 32 k-points, bands at 3 k-points, spin-polarised): 41 s on 16 vCPUs (AMD EPYC).", "r²SCAN+U single point with independent-particle optics, 2 runs (16 atoms, 256 k-points, spin-polarised): 69 s (1 k-point for the optics, 47 empty bands) and 58 min (66 empty bands) on 16 vCPUs (AMD EPYC).", "Together these used 16 vCPU-hours."]}}